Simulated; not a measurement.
{"formula": "CoIr3", "space_group": "Imm2", "property": "band gap", "method": {"name": "HSE06, without phonons or spin–orbit coupling", "program": "dft", "known_error": "In our tests HSE06 closed several narrow gaps, of up to 0.3 eV, and an optical one of 0.75 eV. A zero can also be false where the real crystal has a lower symmetry."}, "notes": ["The remaining notes are on the crystal's structure and ground state.", "r²SCAN puts the magnetic metals Cr, Fe and Co too low in energy beside many of their compounds, so one that has been made can seem unstable, most of all where that element is among its competing phases.", "r²SCAN can give a metal moments that are too large, or that the real one lacks, and can choose the wrong order."], "structure": {"cell": {"a": 2.702, "b": 8.599, "c": 4.685}, "sites": [["Co", "2a", 0, 0, 0], ["Ir", "2b", 0, 0.5, -0.0012], ["Ir", "4d", 0, 0.25, 0.6723]], "relaxed_in": "r²SCAN", "starting_structure": "a calculated one from the Alexandria database"}, "values": {"band_gap_eV": 0.0}, "ground_state": {"method": "r²SCAN", "program": "dft", "energy_above_hull_meV_per_atom": 2, "band_gap_eV": 0.0, "band_gap_with_spin_orbit_eV": 0.0, "magnetic_order": "ferromagnetic"}, "notes_on_the_results": {"notes": ["Neither spin has a gap at the Fermi level in HSE06."]}, "run_times": {"this_property": ["HSE06 single point with band energies (4 atoms, 360 k-points, bands at 8 k-points, spin-polarised): 44 s on 16 vCPUs (AMD EPYC).", "HSE06 single point (4 atoms, 360 k-points, spin-polarised): 29 s on 16 vCPUs (AMD EPYC).", "Together these used 19 vCPU-minutes."]}}